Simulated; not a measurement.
{"formula": "La2Mg4RhPd", "space_group": "Amm2", "property": "Bader charges", "method": {"name": "r²SCAN, with Bader's analysis of the density", "program": "our DFT code", "known_error": "In our tests on over 100 crystals, our DFT code's and VASP's mean charges of an element differed by 0.01 e in the median, and by about 0.3 e at most, in perchlorates, where our DFT code's match a calculation with all the electrons."}, "notes": ["Sites are numbered by element in the order of the structure's list, and are given only where an element's atoms differ by 0.05 e or more.", "A Bader charge is not an oxidation state: in a salt it's usually smaller, and in an alloy it also counts how the atoms share the space.", "Our own script averages the atoms' charges, and gives any maximum of the density on a bond between two like atoms of a non-metal or metalloid to those atoms.", "Electrons between the atoms, as in an electride, count as an atom's unless the density has a maximum there."], "values": {"mean_charges_e": {"La": 1.16, "Mg": 0.98, "Rh": -3.29, "Pd": -2.94}, "charges_of_unlike_sites_e": {"La1": 1.13, "La2": 1.18, "Mg1": 1.09, "Mg2": 0.87}, "mean_basin_volumes_Å3": {"La": 26.6, "Mg": 12.5, "Rh": 42.9, "Pd": 40.9}}, "structure": {"cell": {"a": 8.238, "b": 4.384, "c": 10.369}, "sites": [["La", "2a", 0, 0, 0], ["La", "2b", 0.5, 0, 0.112], ["Mg", "4c", 0.1926, 0, 0.7102], ["Mg", "4c", 0.3007, 0, 0.3956], ["Rh", "2a", 0, 0, 0.2582], ["Pd", "2b", 0.5, 0, 0.8318]], "relaxed_in": "r²SCAN", "starting_structure": "a calculated one from the Open Quantum Materials Database"}, "ground_state": {"method": "r²SCAN", "program": "our DFT code", "energy_above_hull_meV_per_atom": 0, "magnetic_order": "none"}, "run_times": {"this_property": ["Our DFT code, r²SCAN single point with Bader charges (8 atoms, 480 k-points): 40 s on 4 vCPUs (AMD EPYC)."]}}